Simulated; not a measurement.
{"formula": "Zr2Cu5Zn5", "space_group": "Pmmm", "property": "orbital make-up of the electronic states", "method": {"name": "r²SCAN, with Löwdin's projections of the states", "program": "our DFT code", "known_error": "In our tests on 61 crystals, our DFT code and VASP agreed within 0.05 eV on a centre and 1 point on a share nine times in ten, but another choice of orbitals often changes a share by 10 to 60% of itself, and typically moves a centre by 0.1 eV, or by 0.3 for an early metal's d and 0.7 for a metal's p."}, "notes": ["Our DFT code projects the states on free atoms' orbitals, made orthogonal by Löwdin's method, and our own script averages over energy, so counts and shares are approximate.", "A shell's centre is the mean energy of the middle 80% of its filled states, over all its element's atoms, and its marks are the means around their 10% and 90% points. Its count includes its share of the bonds, so a formally empty shell has one too.", "In our tests against measurement (in arXiv:1505.05245 and arXiv:2007.11150), r²SCAN put the d states of Zn and Cd 1.6 to 3.2 eV too high.", "Energies are from the Fermi level, and states are counted down to −12 eV, or −17 for Zr 4d and Zn 3d. A shell may have gaps between its marks, so its centre is a mean and needn't be a level. Weight in a distant band can pull a mark far out, and the centre too.", "Densities of states are of both spins, and are converged to about 5%, except beside narrow peaks and in dips. Those at the Fermi level are averaged over about 0.1 eV, so beside a steep edge they take in its tail."], "caution": "Some of these results are doubtful; see the notes after them.", "values": {"filled_shells": {"Zr 4d": {"electrons_per_atom": 3.5, "centre_eV": -1.97, "lower_mark_eV": -5.6, "upper_mark_eV": -0.3}, "Cu 3d": {"electrons_per_atom": 9.7, "centre_eV": -3.46, "lower_mark_eV": -4.5, "upper_mark_eV": -2.5}, "Zn 3d": {"electrons_per_atom": 10.0, "centre_eV": -7.57, "lower_mark_eV": -8.2, "upper_mark_eV": -6.9}}, "states_at_the_fermi_level_per_eV_per_atom": 0.33, "mean_states_per_eV_per_atom_in_ranges_from_the_fermi_level": {"−1.5 to 0 eV": 0.48, "−0.3 to 0 eV": 0.4, "0 to 0.3 eV": 0.31, "0 to 1.5 eV": 0.41}, "shares_at_the_fermi_level_percent": {"Zr 4d": 46, "Cu 3d": 10, "Zn 3d": 1, "the rest": 43}, "states_at_the_fermi_level_per_eV_per_atom_of_its_element": {"Zr 4d": 0.91, "Cu 3d": 0.08, "Zn 3d": 0.008}}, "structure": {"cell": {"a": 4.115, "b": 4.93, "c": 8.479}, "sites": [["Zr", "1a", 0, 0, 0], ["Zr", "1g", 0, 0.5, 0.5], ["Cu", "1d", 0.5, 0, 0.5], ["Cu", "2q", 0, 0, 0.3356], ["Cu", "2r", 0, 0.5, 0.1663], ["Zn", "1f", 0.5, 0.5, 0], ["Zn", "4v", 0.5, 0.25, 0.2549]], "relaxed_in": "r²SCAN", "starting_structure": "a calculated one from the Alexandria database"}, "ground_state": {"method": "r²SCAN", "program": "our DFT code", "energy_above_hull_meV_per_atom": 4, "magnetic_order": "none"}, "notes_on_the_results": {"notes": ["Within 1.5 eV of the Fermi level the density of states, per eV and atom and averaged over about 0.1 eV, is highest (0.63) at −0.60 eV. Within 1.5 eV of the Fermi level it is lowest (0.31) at +0.15 eV.", "The rest of the states lies in shells that aren't named, such as most elements' outer s, or in no orbital, as between the atoms. At the Fermi level it is so large that the named shells are a poor description. Most metals' empty p shells aren't projected on, so their neighbours' counts and shares take in part of that weight."]}, "run_times": {"this_property": ["Our DFT code, r²SCAN single point with density of states (12 atoms, 315 k-points, 1,664-point k-mesh for the density of states): 34 s on 16 vCPUs (AMD EPYC)."]}}